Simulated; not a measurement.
{"material": "amorphous Hf₅₀Mg₂₆Al₂₄ oxynitride with 50% N", "nominal_atomic_percent": {"Al": 10.45, "Hf": 21.78, "Mg": 11.32, "N": 28.22, "O": 28.22}, "how_its_cells_were_made": "The learned potential PET-MAD-S 1.6 cooled 6 melts of about 101 atoms (starting temperature 4100 to 4400 K) at 91 to 98 K/ps, with its pressure corrected to DFT's, to 45% of their starting temperature, and then to 300 K in a few ps. VASP, in r²SCAN+rVV10 without spin, then relaxed each glass's atoms and volume at 0 K. Springs kept the hot anions from pairing. So fast a quench leaves more disorder than a real glass has, and the composition may really crystallise or unmix.", "cell": "Number 1 of 6. One cell's values scatter about the glass's.", "atoms_in_the_cell": {"Al": 10, "Hf": 22, "Mg": 11, "N": 28, "O": 28}, "structure": {"method": "A learned potential's quench, last relaxed in r²SCAN+rVV10 by our DFT code.", "cubic_cell_side_angstrom": 10.822, "positions_angstrom": {"Al": [[7.95, 1.01, 0.35], [6.35, 7.94, 5.44], [1.69, 4.42, 5.63], [10.54, 10.25, 10.26], [7.16, 9.63, 2.61], [7.24, 9.6, 10.27], [1.99, 1.25, 4.58], [9.05, 8.51, 5.1], [5.74, 2.42, 5.98], [3.38, 6.78, 9.44]], "Hf": [[3.53, 9.61, 7.17], [10.14, 3.02, 3.6], [5.51, 1.5, 8.9], [1.41, 0.01, 1.83], [0.94, 7.96, 8.22], [2.38, 10.45, 9.74], [1.82, 7.58, 4.61], [4.67, 5.18, 5.96], [9.71, 0.12, 3.64], [10.42, 8.03, 2.18], [8.62, 4.73, 1.2], [8.77, 3.55, 8.98], [4.08, 2.83, 3.45], [1.43, 4.75, 8.56], [5.26, 4.52, 8.76], [7.02, 2.07, 3.17], [9.92, 5.85, 6.09], [4.91, 4.22, 0.93], [10.76, 2.59, 0.47], [7.82, 6.77, 8.18], [6.39, 6.91, 0.46], [4.44, 10.43, 4.26]], "Mg": [[3.95, 8.86, 1.84], [3.04, 1.95, 7.09], [4.13, 6.4, 3.24], [4.86, 0.65, 1.13], [7.34, 0.19, 5.6], [10.35, 6.31, 10.27], [6.79, 5.16, 3.67], [0.63, 10.37, 6.21], [10.59, 2.55, 6.47], [9.31, 0.08, 8.02], [1.56, 5.12, 2.21]], "N": [[5.63, 3.83, 4.68], [3.7, 0.49, 8.48], [3.49, 4.5, 2.31], [7.88, 0.53, 2.19], [9.43, 6.56, 1.22], [3.04, 0.89, 3.09], [6.64, 5.22, 1.63], [10.68, 4.2, 9.78], [10.76, 4.02, 1.96], [1.0, 0.9, 10.66], [10.69, 1.33, 2.29], [0.24, 1.24, 5.03], [0.47, 10.0, 8.46], [8.02, 7.38, 6.11], [8.88, 8.99, 3.31], [0.79, 5.99, 7.14], [4.82, 5.93, 10.26], [5.43, 2.47, 1.9], [2.93, 8.5, 8.9], [8.79, 10.57, 10.01], [6.25, 0.4, 10.41], [10.71, 4.26, 5.13], [0.43, 9.18, 0.74], [2.93, 0.21, 5.8], [8.72, 2.7, 0.18], [4.6, 3.29, 7.13], [5.64, 1.24, 4.55], [2.86, 5.82, 5.06]], "O": [[9.26, 10.07, 6.0], [6.86, 8.12, 9.36], [9.76, 7.38, 8.68], [7.84, 5.5, 9.92], [0.71, 9.69, 3.49], [8.74, 4.96, 7.45], [10.53, 7.49, 4.97], [1.54, 3.27, 7.17], [5.65, 6.55, 4.59], [5.05, 8.82, 6.3], [9.42, 2.04, 7.89], [5.33, 10.09, 2.43], [6.5, 1.14, 7.11], [6.0, 5.89, 7.39], [4.48, 3.06, 10.05], [6.79, 3.18, 8.88], [3.41, 8.5, 3.77], [3.24, 10.26, 0.72], [1.57, 6.48, 9.8], [8.28, 3.83, 3.16], [3.39, 5.47, 8.14], [8.5, 1.59, 4.59], [2.51, 2.99, 4.82], [7.12, 8.76, 1.02], [6.61, 9.43, 4.47], [1.75, 8.64, 6.41], [4.87, 7.28, 1.68], [1.28, 6.93, 2.76]]}}, "density": {"method": "The volume that VASP's r²SCAN+rVV10 gave after the learned potential's quench.", "known_error": "It was 4% from the measured density (root mean square) in 45 oxide glasses and dense films.", "g_per_cm3": 6.95}, "thermal_conductivity": {"method": "Calculated by the harmonic theory of Allen and Feldman, in r²SCAN+rVV10 without spin, by our plane-wave PAW DFT code. That relaxed the cell's atoms again at its volume, to 0.003 eV/Å, and found its force constants by perturbation theory, at 500 eV and Γ. They were interpolated to 4×4×4 wavevectors, with the long-ranged forces of the Born charges. A mode's diffusivity sums its couplings to the others by the heat flux, and we gave that sum's delta function a Gaussian's standard deviation of 1.3 meV, which is four spacings of the lower half of the modes. The modes have Bose–Einstein statistics, and the structure is frozen at every temperature. Anharmonicity, the long free paths of sound waves, any electrons' heat and a film's interfaces are left out.", "known_error": "It usually reads low, and it failed its check on films. For about 55 bulk oxide glasses at room temperature, it gave a median 0.8 of the measured value, and 0.65 to 1.1 for eight in ten. About a quarter of those were measured as diffusivities, which we multiplied by our own heat capacities. For 19 oxide and nitride films the median was 0.8 too, but that range was 0.5 to 1.6, and it predicted the changes between one laboratory's films no better than assuming none. In–Zn and In–Ga–Zn oxides read 0.45 to 0.75, and no oxide of Hf or Zr could be checked. Other temperatures are nearly unchecked, and the cold values can be much lower still, as Si₃N₄'s was at 100 K.", "at_300_k_w_per_m_k": 0.754, "along_x_y_and_z_at_300_k_w_per_m_k": [0.749, 0.755, 0.758], "by_temperature_w_per_m_k": {"100 K": 0.349, "150 K": 0.492, "200 K": 0.606, "250 K": 0.691, "300 K": 0.754, "400 K": 0.835, "500 K": 0.881, "600 K": 0.909}}, "dielectric_response": {"method": "Perturbation theory in r²SCAN+rVV10 by our DFT code, on a shifted 2×2×2 mesh, with the ions' part from the harmonic modes at Γ. One soft mode can dominate that part in a cell.", "known_error": "These weren't themselves checked against measurements. In 356 oxide cells both constants were a median 2% above those of a method in VASP, whose static constant erred by about 25% against measured oxides. That one was 1.6 to 1.8 times too high for five of nine films with much La or Zr, and only 0.4 to 0.6 of the four highest measured constants, those of Nb₂O₅, SrTa₂O₆, LaLuO₃ and a bismuth borate.", "electronic_dielectric_constant": 4.8, "static_dielectric_constant": 18.5, "mean_born_charges_e": {"Al": 2.73, "Hf": 4.49, "Mg": 2.1, "N": -2.9, "O": -2.43}}, "run_times": ["r²SCAN+rVV10 relaxation, perturbation theory with a field and Allen–Feldman sums in our DFT code (99 atoms): 670 s on 16 vCPUs (AMD EPYC)."]}